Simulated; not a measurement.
{"material": "amorphous Sb₁₉Si₁₈Te₃₈.₄Se₂₄.₆", "family": "chalcogenide glasses", "design": {"Ge": 0, "As": 0, "Sb": 19, "Si": 18, "Ga": 0, "chalcogens": {"Te": 61, "Se": 39}}, "nominal_atomic_percent": {"Sb": 19, "Si": 18, "Te": 38.43, "Se": 24.57}, "method": "One small cell of this glass, which a learned potential quenched from the melt. r²SCAN-D3 in the DFT code relaxed the atoms without spin, in a cell whose volume the potential had set, and HSE06 was run on the result. A gap lies between a cell's highest filled and lowest empty levels at Γ. The gap without tail states leaves about four orbitals per hundred atoms out of each band. The formation energy is from the elements' crystals, with no correction. The quench is many orders of magnitude faster than any real melt's, and the glass has no hydrogen or pores, so a deposited film may be denser or lighter. This composition may crystallise or unmix when it is really melted. In tests r²SCAN-D3 lowered the potential's resting cells by 20 to 75 meV/atom, so the potential's structures are approximate. No glass with Sb and without Ge was compared with measurements. In such selenides this potential has given Sb four Se at 2.72 Å, where measured Ge–Ga–Sb–Se glasses have three at 2.58 Å, so this network may be its artefact.", "check_against_measurements": "None of these values has been checked against measurements.", "atoms_in_the_cell": {"Sb": 14, "Se": 19, "Si": 14, "Te": 30}, "shows_crystalline_order": false, "formation_energy_ev_per_atom": -0.146, "r2scan_gap_ev": 1.006, "r2scan_gap_without_tail_states_ev": 1.53, "hse06_gap_ev": 1.395, "hse06_gap_without_tail_states_ev": 1.923, "relaxation": {"converged": true, "steps": 35, "energy_change_ev": -1.802, "largest_force_left_ev_per_angstrom": 0.052}, "structure_from_the_learned_potential": {"cubic_cell_side_angstrom": 13.932, "positions_angstrom": {"Sb": [[3.142, 4.918, 0.433], [11.979, 4.789, 13.432], [11.641, 7.288, 10.224], [0.158, 7.213, 2.469], [12.091, 1.034, 2.088], [1.144, 9.922, 5.602], [0.882, 2.641, 11.749], [5.29, 10.181, 5.998], [1.776, 3.394, 4.475], [6.635, 12.435, 1.184], [6.362, 2.29, 5.254], [5.436, 8.022, 13.512], [8.412, 5.602, 6.441], [2.823, 8.056, 9.727]], "Se": [[8.482, 1.875, 13.359], [9.801, 2.15, 9.959], [2.198, 10.533, 3.14], [9.674, 9.961, 3.507], [4.826, 1.549, 13.03], [12.753, 11.16, 5.075], [6.339, 13.379, 5.157], [2.25, 10.725, 9.913], [13.039, 10.049, 11.873], [10.771, 13.077, 12.344], [7.073, 13.147, 11.275], [12.679, 12.182, 9.122], [7.506, 8.737, 6.255], [0.997, 5.072, 6.358], [9.49, 10.425, 10.425], [12.371, 2.313, 12.632], [9.221, 13.31, 7.602], [8.172, 10.708, 13.883], [6.442, 1.429, 8.358]], "Si": [[8.814, 11.894, 12.057], [7.814, 8.692, 3.99], [9.52, 4.414, 9.816], [1.196, 12.543, 2.798], [10.614, 7.917, 3.015], [0.16, 12.976, 4.833], [11.475, 11.435, 10.921], [8.718, 1.563, 8.039], [6.938, 13.328, 7.323], [1.879, 3.686, 7.944], [6.788, 0.35, 13.244], [8.622, 1.912, 1.706], [0.023, 10.377, 9.764], [3.334, 13.893, 13.772]], "Te": [[6.313, 2.578, 2.439], [2.654, 7.646, 13.87], [4.266, 11.56, 13.794], [3.209, 2.013, 6.54], [13.25, 12.369, 1.187], [5.658, 9.277, 2.932], [12.28, 7.024, 4.67], [8.534, 6.465, 2.942], [9.268, 2.815, 5.857], [13.762, 6.019, 11.548], [5.825, 11.459, 8.538], [11.322, 5.266, 8.275], [3.658, 5.228, 3.238], [11.885, 7.988, 0.842], [7.268, 5.14, 8.974], [1.961, 12.488, 6.536], [5.686, 5.184, 5.723], [0.112, 2.252, 9.06], [10.371, 3.639, 2.274], [9.59, 13.713, 2.612], [5.886, 5.262, 13.495], [9.427, 5.589, 12.046], [1.459, 13.799, 12.118], [5.472, 8.421, 10.696], [3.273, 4.813, 9.661], [3.594, 8.085, 6.934], [13.564, 8.418, 8.247], [0.142, 4.47, 1.757], [2.719, 0.605, 2.261], [12.91, 1.263, 4.848]]}}, "structure_relaxed_by_dft": {"cubic_cell_side_angstrom": 13.932, "positions_angstrom": {"Sb": [[3.462, 5.065, 0.208], [12.3, 4.712, 13.383], [11.758, 7.364, 10.326], [0.014, 6.927, 2.651], [11.968, 0.971, 2.208], [0.561, 9.818, 5.337], [1.229, 2.578, 11.444], [4.83, 10.619, 6.149], [2.251, 3.619, 3.737], [6.428, 12.388, 1.237], [6.067, 2.219, 5.548], [5.743, 8.012, 12.942], [8.192, 5.453, 6.871], [2.941, 8.093, 9.699]], "Se": [[8.404, 1.91, 13.694], [10.048, 2.019, 10.038], [1.755, 10.263, 2.944], [9.625, 9.707, 3.502], [4.745, 1.515, 13.067], [12.39, 11.384, 5.029], [6.446, 13.415, 5.211], [2.329, 10.63, 10.28], [13.009, 10.053, 12.037], [10.793, 13.201, 12.404], [7.2, 13.36, 11.345], [12.8, 12.196, 9.306], [7.323, 9.484, 6.445], [1.225, 4.78, 5.819], [9.518, 10.492, 10.613], [12.778, 2.334, 12.382], [9.158, 13.263, 7.775], [8.248, 10.908, 0.131], [6.499, 1.503, 8.496]], "Si": [[8.83, 12.022, 12.172], [7.551, 9.244, 4.272], [9.757, 4.292, 9.998], [1.043, 12.418, 2.733], [10.333, 7.568, 3.039], [0.106, 12.931, 4.821], [11.523, 11.52, 11.076], [8.788, 1.531, 8.209], [6.86, 13.38, 7.435], [2.228, 3.352, 7.329], [6.727, 0.374, 13.381], [8.404, 2.096, 2.065], [0.104, 10.375, 9.997], [3.285, 13.714, 13.571]], "Te": [[6.085, 2.754, 2.695], [2.942, 7.698, 13.237], [4.361, 11.454, 13.441], [3.316, 1.416, 6.149], [12.981, 12.484, 1.219], [5.663, 9.062, 2.874], [12.021, 6.797, 4.751], [8.279, 6.07, 2.872], [9.293, 2.91, 6.118], [0.032, 6.175, 11.634], [5.331, 11.843, 8.647], [11.316, 5.388, 8.341], [3.711, 5.926, 2.91], [11.789, 7.802, 0.99], [7.409, 4.956, 9.505], [1.721, 12.081, 6.59], [5.32, 5.235, 6.213], [0.369, 2.406, 8.745], [10.116, 3.97, 2.476], [9.432, 0.046, 3.131], [6.121, 5.182, 13.216], [9.76, 5.374, 12.246], [1.509, 13.714, 11.807], [5.694, 8.389, 10.159], [3.971, 4.664, 8.611], [3.279, 8.395, 6.866], [13.61, 8.437, 8.437], [0.089, 4.178, 1.959], [2.797, 0.225, 2.107], [13.237, 1.361, 4.756]]}}, "run_times": ["a learned potential's quench at 0.5 K/ps in LAMMPS, 4 melts to a run, 4 runs (399 to 401 atoms): 6,003 to 6,161 s each on 4 vCPUs (AMD EPYC).", "a learned potential's quench of 6 small cells in LAMMPS (83 atoms): 217 s on 4 vCPUs (AMD EPYC).", "r²SCAN-D3 relaxation, 6 runs (77 to 83 atoms): 130 to 1,103 s each on 16 vCPUs (AMD EPYC, Intel Xeon).", "r²SCAN-D3 single point, 6 runs (77 to 83 atoms): 27 to 41 s each on 16 vCPUs (AMD EPYC, Intel Xeon).", "HSE06 single point, 6 runs (77 to 83 atoms): 249 to 628 s each on 16 vCPUs (AMD EPYC, Intel Xeon)."]}